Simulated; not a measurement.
{"formula": "AgAtCl2", "space_group": "C2/m", "property": "spin–orbit splittings at the band edges", "method": {"name": "r²SCAN with spin–orbit coupling", "program": "dft", "known_error": "In our tests on 11 semiconductors with no atom heavier than tellurium, r²SCAN's split-off energies were typically 5% under the measured ones (in Carrier and Wei, arXiv:cond-mat/0403409), while its gaps are usually too narrow, and its spin splittings have had only one test against measurement (Sakano et al., arXiv:1205.3005)."}, "notes": ["The bands, and so the gap, were made self-consistent with spin–orbit coupling, with no atom moved.", "The crystal has an inversion, which with time reversal keeps every level twofold, so no band's spins are split.", "Coordinates of k are in the reciprocal axes of the conventional cell.", "The remaining notes are on the crystal's structure and ground state.", "Nearly all the compounds of At from which the hull is built are copies of like elements' compounds, so a missing competing phase is likelier than usual.", "Spin–orbit coupling, left out unless a result names it, is strong in At. In our r²SCAN tests it raised four astatides' formation energies by 0.2 eV per At atom, lowered KAtF₄'s by as much, and narrowed the astatides' gaps by up to 0.9 eV.", "r²SCAN+rVV10 puts Cu's and Ag's filled d levels too high, so such a compound's gap is typically 1 to 2 eV too narrow, and can close."], "structure": {"cell": {"a": 7.157, "b": 4.142, "c": 7.563, "beta": 91.59}, "sites": [["Ag", "2a", 0, 0, 0], ["At", "2d", 0, 0.5, 0.5], ["Cl", "4i", 0.339, 0, 0.1789]], "relaxed_in": "r²SCAN+rVV10", "starting_structure": "a guess, made by putting other elements into another crystal's structure, with its cell estimated from like compounds, by learned potentials and a fit to DFT's volumes"}, "values": {"r²SCAN_gap_without_the_coupling_eV": 0.69, "r²SCAN_gap_with_the_coupling_eV": 0.69, "valence_top_at": "Γ", "conduction_bottom_at": "near k = (0.27, 0, 0.39)", "valence_spin_splitting_meV": 0, "valence_spin_splitting_coefficient_α_eV_Å": 0, "conduction_spin_splitting_meV": 0, "conduction_spin_splitting_coefficient_α_eV_Å": 0}, "ground_state": {"method": "r²SCAN+rVV10", "program": "dft", "energy_above_hull_meV_per_atom": 29, "magnetic_order": "none"}, "notes_on_the_results": {"notes": ["Without the coupling, neither edge is a threefold level that lies clear of the other bands, so no split-off energy is given."]}, "run_times": {"this_property": ["r²SCAN single point, 2 runs (4 atoms): 8 s (96 k-points) and 19 s (336 k-points) on 4 vCPUs (Intel Xeon).", "r²SCAN single point with band energies, 3 runs (4 atoms, 192 k-points): from 10 s (bands at 22 k-points) to 35 s (bands at 309 k-points) on 4 vCPUs (Intel Xeon), summing to 59 s.", "r²SCAN+SOC single point with band energies (4 atoms, 128 k-points, with a search for the band edges over many further k-points): 41 s on 16 vCPUs (Intel Xeon).", "Together these used 17 vCPU-minutes."]}}